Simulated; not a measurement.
{"formula": "NaHfO(PO4)", "space_group": "C2/c", "property": "Bader charges", "method": {"name": "r²SCAN, with Bader's analysis of the density", "program": "our DFT code", "known_error": "In our tests on over 100 crystals, our DFT code's and VASP's mean charges of an element differed by 0.01 e in the median, and by about 0.3 e at most, in perchlorates, where our DFT code's match a calculation with all the electrons."}, "notes": ["Sites are numbered by element in the order of the structure's list, and are given only where an element's atoms differ by 0.05 e or more.", "A Bader charge is not an oxidation state: in a salt it's usually smaller, and in an alloy it also counts how the atoms share the space.", "Our own script averages the atoms' charges, and gives any maximum of the density on a bond between two like atoms of a non-metal or metalloid to those atoms.", "The values leave out spin–orbit coupling.", "The remaining notes are on the crystal's structure and ground state.", "The gap in r²SCAN is typically 20 to 30% too narrow, by our tests."], "structure": {"cell": {"a": 6.913, "b": 8.696, "c": 7.433, "beta": 115.38}, "sites": [["Na", "4e", 0, 0.3312, 0.25], ["Hf", "4a", 0, 0, 0], ["P", "4e", 0, 0.6754, 0.25], ["O", "4e", 0, 0.0799, 0.25], ["O", "8f", 0.0874, 0.2228, 0.6312], ["O", "8f", 0.176, 0.4315, 0.8941]], "relaxed_in": "r²SCAN", "starting_structure": "a calculated one from the Alexandria database"}, "values": {"mean_charges_e": {"Na": 0.9, "Hf": 2.78, "P": 3.89, "O": -1.51}, "charges_of_unlike_sites_e": {"O1": -1.35, "O2": -1.56, "O3": -1.55}, "mean_basin_volumes_Å3": {"Na": 8.8, "Hf": 10.0, "P": 2.8, "O": 15.9}}, "ground_state": {"method": "r²SCAN", "program": "our DFT code", "energy_above_hull_meV_per_atom": 17, "magnetic_order": "none"}, "run_times": {"this_property": ["Our DFT code, r²SCAN single point with Bader charges (16 atoms, 180 k-points): 39 s on 4 vCPUs (Intel Xeon)."]}}